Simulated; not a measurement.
{"formula": "SrBi(BF4)F6", "space_group": "P2_1/c", "property": "spin–orbit splittings at the band edges", "method": {"name": "r²SCAN with spin–orbit coupling", "program": "dft", "known_error": "In our tests on 11 semiconductors with no atom heavier than tellurium, r²SCAN's split-off energies were typically 5% under the measured ones (in Carrier and Wei, arXiv:cond-mat/0403409), while its gaps are usually too narrow, and its spin splittings have had only one test against measurement (Sakano et al., arXiv:1205.3005)."}, "notes": ["The bands, and so the gap, were made self-consistent with spin–orbit coupling, with no atom moved.", "The crystal has an inversion, which with time reversal keeps every level twofold, so no band's spins are split.", "Coordinates of k are in the reciprocal axes of the conventional cell.", "The remaining notes are on the crystal's structure and ground state.", "The gap of a halide in r²SCAN is typically 25 to 35% too narrow, by our tests."], "structure": {"cell": {"a": 8.761, "b": 10.22, "c": 8.697, "beta": 89.36}, "sites": [["Sr", "4e", 0.1883, 0.0293, 0.2542], ["Bi", "4e", 0.3209, 0.056, 0.7407], ["B", "4e", 0.0615, 0.747, 0.4991], ["F", "4e", -0.0045, 0.1664, 0.1171], ["F", "4e", 0.062, 0.1922, 0.4258], ["F", "4e", 0.0933, 0.0523, 0.7128], ["F", "4e", 0.1427, 0.6695, 0.6021], ["F", "4e", 0.1582, 0.6571, 0.938], ["F", "4e", 0.2868, 0.0672, 0.9698], ["F", "4e", 0.3206, 0.2476, 0.2333], ["F", "4e", 0.3347, 0.636, 0.2492], ["F", "4e", 0.3448, 0.0605, 0.5102], ["F", "4e", 0.4516, 0.5657, 0.7299]], "relaxed_in": "r²SCAN", "starting_structure": "a guess, made by putting other elements into another crystal's structure, and relaxing or resizing it with learned potentials"}, "values": {"r²SCAN_gap_without_the_coupling_eV": 3.48, "r²SCAN_gap_with_the_coupling_eV": 3.52, "valence_top_at": "zone-boundary point k = (0.5, 0, 0)", "conduction_bottom_at": "Γ", "valence_spin_splitting_meV": 0, "valence_spin_splitting_coefficient_α_eV_Å": 0, "conduction_spin_splitting_meV": 0, "conduction_spin_splitting_coefficient_α_eV_Å": 0}, "ground_state": {"method": "r²SCAN", "program": "dft", "energy_above_hull_meV_per_atom": 0, "magnetic_order": "none"}, "notes_on_the_results": {"notes": ["Without the coupling, neither edge is a threefold level that lies clear of the other bands, so no split-off energy is given."]}, "run_times": {"this_property": ["r²SCAN+SOC single point with band energies (52 atoms, 16 k-points, with a search for the band edges over many further k-points): 53 s on 16 vCPUs (AMD EPYC)."]}}